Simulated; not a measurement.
{"formula": "MgPdSb", "space_group": "F-43m", "property": "phonon-limited electrical resistivity", "method": {"name": "Harmonic phonons and their coupling to the electrons by linear response in r²SCAN, without spin–orbit coupling, and then the Boltzmann equation, whose result our own script scales to the converged plasma energy", "program": "dft", "known_error": "In our tests it gave 0.35 to 1.6 times the measured resistivities of 37 compounds, and typically 0.85 times."}, "notes": ["The mesh of phonons stands for a supercell 13 Å wide. The electrons' smearing of 0.4 eV, with which the phonons were calculated, can hide a weak charge-density wave. For the sums over the Fermi surface, the phonons and their coupling were interpolated onto a much denser mesh.", "The wire is a square one along an edge of the cubic cell, whose walls scatter every electron diffusely. Wires in other directions may differ: in our two tests on cubic metals, they gave up to 7% more in NiAl, and about twice as much in ReO₃.", "In our tests on 20 superconductors, λ in r²SCAN was typically 1.5 times the value inferred from experiment."], "values": {"resistivity_300K_microohm_cm": 10, "resistivity_rise_300K_percent_per_K": 0.35, "resistivity_77K_microohm_cm": 1.8, "resistivity_of_8nm_wire_along_best_of_three_axes_300K_microohm_cm": 23, "current_weighted_mean_free_path_300K_nm": 12, "drude_lifetime_300K_fs": 12, "electronic_thermal_conductivity_by_wiedemann_franz_300K_W_per_m_K": 71, "plasma_energy_eV": 6.3, "root_mean_square_fermi_speed_1e6_m_per_s": 0.89, "states_of_both_spins_at_fermi_level_per_eV_per_atom": 0.4, "electron_phonon_coupling_lambda": 0.35, "transport_electron_phonon_coupling": 0.35, "phonon_energy_below_which_half_of_the_transport_coupling_lies_meV": 15, "phonon_energy_below_which_half_of_the_resistivity_at_77K_lies_meV": 12}, "structure": {"cell": {"a": 6.295}, "sites": [["Mg", "4a", 0, 0, 0], ["Pd", "4c", 0.25, 0.25, 0.25], ["Sb", "4b", 0.5, 0.5, 0.5]], "relaxed_in": "r²SCAN", "starting_structure": "a calculated one from the Materials Project"}, "ground_state": {"method": "r²SCAN", "program": "dft", "energy_above_hull_meV_per_atom": 0, "magnetic_order": "none"}, "notes_on_the_results": {"notes": ["In μΩ cm, the resistivity is 1207 times the transport coupling, λ_tr, over the square of the plasma energy in eV, times 0.97 for how fully 300 K excites the phonons, and times 1.00 for the rest: the current favours the states that scatter least, and the bands change within kT of the Fermi level. The rise with temperature and the value at 77 K are by Ziman's formula, which at 77 K lay 10 to 80% above the full Boltzmann equation in our tests.", "The mean free path isn't scaled to the converged plasma energy, and its convergence with the mesh for the Fermi surface wasn't checked. With an eighth of the points on the mesh for the Fermi surface, the resistivity comes out 1% lower, and the wire's differs by under 1%. The full mesh's density of states is within 3% of the converged one. The phonons' own mesh wasn't refined. The phonons were calculated directly at none of the wavevectors that would double the primitive cell, so an instability there could be missed."]}, "run_times": {"this_property": ["r²SCAN single point (3 atoms, 5×5×5 k-mesh): 4 s on 4 vCPUs (Intel Xeon 6975P-C).", "r²SCAN relaxation, 2 runs (3 atoms, 3 steps): 5 s (9×9×9 k-mesh) and 17 s (15×15×15 k-mesh) on 4 vCPUs (Intel Xeon).", "r²SCAN DFPT electron–phonon coupling with its ground state, Boltzmann resistivity and Eliashberg equations (3 atoms, 9×9×9 k-mesh, 3×3×3 q-mesh, 22×22×22 fine k- and q-mesh): 3.3 min on 16 vCPUs (AMD EPYC).", "Together these used 54 vCPU-minutes."]}}